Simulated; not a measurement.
{"formula": "Ca2Al2O5", "space_group": "Ima2", "property": "point defect", "of": {"defect": "N on O's site", "site": ["O", "8c", 0.1412, 0.0562, 0.4792]}, "method": {"name": "HSE06 supercell at one k-point, with the atoms relaxed from where r²SCAN left them after a search in PBEsol, and corrected for its size", "program": "VASP 6.6.1, with our DFT code for the band gap and the permittivities, and pydefect 0.10.1 for the correction", "known_error": "Only two deep acceptors' levels were checked, which were 0.06 and 0.13 eV deeper than measured; those tests had no relaxation in the hybrid."}, "notes": ["Only the nearest neighbours are listed, so longer bonds may be left out. An element's sites are numbered in the order in which the structure lists them.", "The remaining notes are on the crystal's structure and ground state.", "The measured crystal that matches it was made under high pressure, and may be only metastable at normal pressure.", "The gap in r²SCAN is typically 20 to 30% too narrow, by our tests."], "caution": "Some of these results are doubtful; see the notes after them.", "structure": {"cell": {"a": 14.374, "b": 5.404, "c": 5.228}, "sites": [["Ca", "8c", 0.1074, 0.0245, 0], ["Al", "4a", 0, 0, 0.4936], ["Al", "4b", 0.25, 0.5744, 0.0427], ["O", "4b", 0.25, 0.6365, 0.3791], ["O", "8c", 0.0104, 0.7477, 0.2447], ["O", "8c", 0.1412, 0.0562, 0.4792]], "relaxed_in": "r²SCAN", "starting_structure": "a measured one from the Crystallography Open Database"}, "values": {"host_band_gap_eV": 5.36, "stable_charges": [2, 0, -1], "transition_levels": [{"charges": "+2/0", "above_valence_band_eV": 0.96, "below_conduction_band_eV": 4.4}, {"charges": "0/-1", "above_valence_band_eV": 1.98, "below_conduction_band_eV": 3.38}], "capture_of_a_carrier": {"charge_before": 0, "captures": "electron", "zero_phonon_line_eV": 3.38, "relaxation_energy_eV": 1.26, "mean_phonon_energy_meV": 69, "huang_rhys_factor": 18.2, "classical_barrier_to_nonradiative_capture_eV": 0.9, "emission_peak_if_radiative_eV": 2.12, "emission_width_at_300_K_eV": 0.74}}, "ground_state": {"method": "r²SCAN", "program": "our DFT code", "energy_above_hull_meV_per_atom": 0, "magnetic_order": "none"}, "notes_on_the_results": {"notes": ["Charges from +3 to −1 were calculated, in a supercell of 90 atoms whose images lie 11.0 Å apart. There, at one mean-value k-point, away from Γ, VASP relaxed 106 defect structures with PBEsol, and then, with r²SCAN, the best at each charge that the defect held. A relaxation stops, often at its first step in the second functional, once it is predicted to gain under 4 meV more in the first or 8 meV in the second, and that gain is counted. One that runs out of steps may have up to 50 meV left. The size correction (after Kumagai and Oba) uses a static permittivity of 9.8 to 14.3 by axis. Each of three sites of O had its own search through the charges. The numbers here are for the site O3, on which the defect costs least in r²SCAN, to within 0.05 eV, at a charge of 0.", "VASP then relaxed the perfect cell and five of the defect's structures in HSE06, on the same lattice. The perfect cell's atoms moved by up to 0.01 Å, which gained 0.01 eV, and the defect's structures were given the same moves beforehand. The valence-band top is the perfect cell's highest level, moved by r²SCAN's step from its k-point to the true top. The gap of 5.36 eV is HSE06's by our DFT code on r²SCAN's structure, plus the 0.06 eV by which relaxing widened it at the cell's k-point.", "With r²SCAN, VASP also ran the states that are stable or nearly so in a larger supercell, of 216 atoms whose images lie 14.4 Å apart, but at a charge of +3, a filled level lies too near an empty one there to be sure that it holds its electrons. So they all keep the first cell's energies, of which that state's is less sure than usual.", "As the Fermi level rises through the gap, the defect's charge goes from +2 to 0, then −1. (+2/0) lies 0.96 eV above the valence-band top and 4.40 eV below the conduction-band bottom. It takes more than one electron at once (negative U), and there the charge +1 lies 0.31 eV higher. (0/−1) lies 1.98 eV above the valence-band top and 3.38 eV below the conduction-band bottom.", "Counting from the valence-band top, the study from r²SCAN's energies, in HSE06's gap of 5.30 eV on r²SCAN's structure, has (+2/0) at 0.78 eV; (0/−1) at 2.02 eV.", "At a charge of −1, it has 2 Al at 1.77 to 1.94 Å and 3 Ca at 2.30 to 2.64 Å, where O had 2 Al at 1.75 to 2.06 Å and 3 Ca at 2.31 to 2.77 Å. At a charge of 0, with one unpaired electron and 80% of the atoms' spin on one N, it has 2 Al at 1.83 to 2.05 Å and 2 Ca at 2.41 to 2.56 Å, where O had 2 Al at 1.75 to 2.06 Å and 2 Ca at 2.31 to 2.56 Å. At a charge of +2, with one unpaired electron and 91% of the atoms' spin on one N and one O, it has 1 O at 1.38 Å, 1 Al at 1.89 Å and 2 Ca at 2.48 to 2.75 Å, where O had 2 Al at 1.75 to 2.06 Å and 2 Ca at 2.31 to 2.56 Å (of which 1 Al is now 2.29 Å away), and one O atom has moved 1.4 Å towards the defect's site.", "At a charge of +3 it can rearrange, but the best such structure that was found misses being stable by 0.25 eV where it comes nearest: it has 1 O at 1.25 Å, 1 Al at 1.90 Å and 1 Ca at 2.45 Å, where O had 2 Al at 1.75 to 2.06 Å and 2 Ca at 2.31 to 2.56 Å (of which 1 Ca is now 2.82 Å away and 1 Al is now 2.75 Å away), and lies 0.3 Å off the site, and one O atom has moved 1.8 Å towards the defect's site.", "The defect's own relaxation in HSE06 gained 0.10 eV at +3, 0.03 eV at +2, 0.03 eV at +1, 0.01 eV at 0 and 0.01 eV at −1.", "At a charge of 0 the defect can capture an electron from the conduction-band bottom, which frees 3.38 eV. The atoms then move, by 1.8 amu^½ Å in mass-weighted distance, and give 1.26 eV to phonons, so the emission peaks at 2.12 eV. Of that relaxation, 0.46 eV is the correction for the cell's size, mostly for the ions' polarisation beyond it. The motion and its forces are only those within the cell. By the forces that set off that motion, the phonons' mean energy is 69 meV, and so the Huang–Rhys factor is 18. That makes the band 0.69 eV wide at half its height in the cold, and 0.74 eV at 300 K. The two states' parabolas cross 0.90 eV up, which is the classical barrier to capture without light. Any error in HSE06's gap passes into these energies. Stiff modes rule the phonons' mean energy, so the Huang–Rhys factor is a lower bound. In our one test, HSE06 put the emission of C in GaN 0.6 eV too low.", "The levels on the other sites are only for information, and are from r²SCAN's energies, counted from HSE06's valence-band top. On O1 it costs 0.19 eV less in mid-gap, and has (+2/0) at 0.05 eV; (0/−1) at 1.63 eV. On O2 it costs 0.54 eV more in mid-gap, and has (+3/+2) at 0.49 eV; (+2/0) at 0.93 eV; (0/−1) at 2.43 eV.", "HSE06 often makes so wide a gap too narrow, by a few tenths of an eV or, in the widest, by over 2 eV, so levels may lie further from one edge or both than is given, and one just inside the true gap may be missed."]}, "run_times": {"this_property": ["Our DFT code, r²SCAN single point (18 atoms, 72 k-points): 12 s on 4 vCPUs (AMD EPYC).", "Our DFT code, HSE06 single point with band energies (18 atoms, 32 k-points, bands at 2 k-points): 44 s on 16 vCPUs (AMD EPYC).", "Our DFT code, r²SCAN single point with band energies (18 atoms, 128 k-points, bands at 4 k-points): 16 s on 4 vCPUs (AMD EPYC).", "Our DFT code, r²SCAN DFPT Γ-point phonons, permittivity and Born charges with their ground state (18 atoms, 72 k-points, further k-points of its own for the field's response): 36 s on 16 vCPUs (AMD EPYC).", "pydefect, finite-size charge corrections, 118 runs: 2 to 4 s each on 4 vCPUs, summing to 5.4 min.", "Its runs, timed or not, include those on the perfect crystal, and the semilocal search for the defect's structures."]}}